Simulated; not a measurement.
{"formula": "Sr2Ir2Zn3Ga", "space_group": "Cm", "property": "Bader charges", "method": {"name": "r²SCAN, with Bader's analysis of the density", "program": "our DFT code", "known_error": "In our tests on over 100 crystals, our DFT code's and VASP's mean charges of an element differed by 0.01 e in the median, and by about 0.3 e at most, in perchlorates, where our DFT code's match a calculation with all the electrons."}, "notes": ["A Bader charge is not an oxidation state: in a salt it's usually smaller, and in an alloy it also counts how the atoms share the space.", "Our own script averages the atoms' charges, and gives any maximum of the density on a bond between two like atoms of a non-metal or metalloid to those atoms.", "Electrons between the atoms, as in an electride, count as an atom's unless the density has a maximum there.", "The values leave out spin–orbit coupling."], "values": {"mean_charges_e": {"Sr": 1.36, "Ir": -1.47, "Zn": 0.04, "Ga": 0.11}, "mean_basin_volumes_Å3": {"Sr": 19.9, "Ir": 26.9, "Zn": 18.9, "Ga": 19.8}}, "structure": {"cell": {"a": 11.183, "b": 4.155, "c": 7.326, "beta": 90.46}, "sites": [["Sr", "2a", 0, 0, 0], ["Sr", "2a", 0.1105, 0, 0.5042], ["Ir", "2a", 0.2741, 0, 0.9934], ["Ir", "2a", 0.8326, 0, 0.5073], ["Zn", "2a", 0.376, 0, 0.3127], ["Zn", "2a", 0.3883, 0, 0.6875], ["Zn", "2a", 0.735, 0, 0.1929], ["Ga", "2a", 0.7267, 0, 0.8122]], "relaxed_in": "r²SCAN", "starting_structure": "a calculated one from the Open Quantum Materials Database"}, "ground_state": {"method": "r²SCAN", "program": "our DFT code", "energy_above_hull_meV_per_atom": 44, "magnetic_order": "none"}, "run_times": {"this_property": ["Our DFT code, r²SCAN single point with Bader charges (8 atoms, 540 k-points): 19 s on 16 vCPUs (AMD EPYC)."]}}